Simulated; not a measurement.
{"formula": "Ca2CoSbO6", "space_group": "P2_1/c", "property": "effective masses", "method": {"name": "r²SCAN+U without spin–orbit coupling or phonons, as the bare bands' conductivity masses, averaged over each edge's carriers at 300 K", "program": "The DFT code and BoltzTraP2 26.3.1"}, "notes": ["A carrier's mass is the harmonic mean over directions.", "The distance to the next band is the least at one k-point, among the states within 0.1 eV of the edge.", "The masses are averaged over magnetic domains.", "Spin–orbit coupling on its heavy atoms can change the masses markedly.", "The moments are held in their order, which a real crystal may have lost at 300 K. Another order, even of nearly the same energy, can halve or double a heavy mass.", "These masses can depend strongly on the U, and with the same U two codes differed by a quarter in one of our tests. Real carriers in such a crystal may hop as small polarons, which are left out.", "The remaining notes are on the crystal's structure and ground state.", "In our tests on oxides, the gap in r²SCAN with a U missed measured ones by 0.5 eV on average, and was about as often too wide as too narrow.", "r²SCAN+U can choose the wrong magnetic order, or give one to a crystal that really has none."], "caution": "Some of these results are doubtful; see the notes after them.", "structure": {"cell": {"a": 5.37, "b": 5.547, "c": 9.397, "beta": 124.2}, "sites": [["Ca", "4e", 0.235, 0.0523, 0.749], ["Co", "2a", 0, 0, 0], ["Sb", "2d", 0.5, 0, 0.5], ["O", "4e", 0.1583, 0.2009, 0.4518], ["O", "4e", 0.2465, 0.7035, 0.4534], ["O", "4e", 0.3462, 0.0274, 0.2544]], "relaxed_in": "r²SCAN+U (U = 2.3 eV on Co)", "starting_structure": "a calculated one from the Alexandria database"}, "values": {"electron_mass_mₑ": 17, "electron_masses_by_direction_mₑ": {"along b": 15, "at 8° from a": 16, "at 8° from the normal to the ab plane": 24}, "electron_density_of_states_mass_mₑ": 13, "effective_density_of_conduction_states_at_300_K_per_cm3": 1.2e+21, "distance_to_the_next_conduction_band_of_its_spin_eV": 0.0, "hole_mass_mₑ": 1.6, "hole_masses_by_direction_mₑ": {"at 4° from the normal to the ab plane": 1.1, "along b": 2.1, "at 4° from a": 2.2}, "hole_density_of_states_mass_mₑ": 2.7, "effective_density_of_valence_states_at_300_K_per_cm3": 1.1e+20, "distance_to_the_next_valence_band_of_its_spin_eV": 0.01}, "ground_state": {"method": "r²SCAN+U", "program": "dft", "energy_above_hull_meV_per_atom": 39, "magnetic_order": "antiferromagnetic", "kind_of_order_is_decided_in_this_method": false}, "notes_on_the_results": {"notes": ["The gap of these bands, 1.67 eV, is well under HSE06's, 2.87, but HSE06 can overstate the gaps of such compounds, so either may be the nearer.", "The magnetic cell is twice as large as the crystal's primitive cell. That folds the bands, so the next band can be the same one, brought from another wavevector."], "on_the_method": {"known_error": "We have no test on magnets or on bands as narrow as its electrons', whose masses depend strongly on the functional and the U, and whose real carriers often hop as small polarons."}}, "run_times": {"this_property": ["r²SCAN+U single point with band energies, 7 runs (40 atoms, 96 k-points, spin-polarised): from 2.3 min (bands at 68 k-points) to 3.7 min (bands at 160 k-points) on 16 vCPUs (AMD EPYC), summing to 20 min.", "BoltzTraP2, band interpolation and Boltzmann transport (40 atoms, 20 bands, 589 irreducible k-points): 12 s on 4 vCPUs (AMD EPYC).", "Together these used 5.4 vCPU-hours."]}}